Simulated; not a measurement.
{"material": "amorphous Si₀.₉Hf₀.₁O₂ on SiGe", "family": "amorphous insulators on silicon, germanium and other cubic channels", "design": {"channel": "SiGe", "host": "Si", "guest": "Hf", "share": 0.1, "nitrogen": 0}, "what": "one cell of amorphous Si₀.₉Hf₀.₁O₂", "formula": "Hf4O76Si34", "method": "Quenched from the melt with the learned potential PET-MAD, which also gave the vibrations, and relaxed with its cell in r²SCAN (our DFT code). The gap with vibrations is from one snapshot, so its difference from the gap at rest is noisy. A gap is at Γ. It passes over one filled level for every 20 anions, and up to as many empty ones that are spread over fewer than ten atoms. The optical permittivity is from r²SCAN in VASP.", "check_against_measurements": {"summary": "This method failed its check, against internal photoemission from one group on 12 channels and photoemission from seven groups on silicon. Between channels, a change in the insulator's conduction edge over the channel's valence edge was 0.68 eV off (root mean square), where 0.5 was allowed and predicting no change gives 0.70. A change of insulator was 0.69 eV off for electrons, against 0.64, and 0.87 for holes, against 0.92. Without silica, both were about twice as far off as predicting no change. Against internal photoemission, the conduction edges of insulators other than silica lay 0.5 eV too low on silicon, on average, and 0.5 eV too high on germanium. Barriers for holes were 0.7 eV too high on average, and Al₂O₃'s and HfO₂'s on silicon 0.9 to 2.3 eV too high. Nine of the alloy channels weren't compared, SiGe among them. The channel's gap, which the barrier for electrons subtracts, is unchecked, as are the density, the permittivity and the bonds.", "properties": {}}, "caveats": ["By our own rule, a cell is partly crystallised if its cations' strongest Bragg peak is over half a perfect crystal's. Glassy ones have 0.15 to 0.4 of it, and some lie between.", "The hybrid's gaps of these glasses can miss those of real films by about 2 eV either way. Silica's is 9.9 eV against a measured 8.9 (Afanas'ev and Stesmans, 2000)."], "quench_ps": 13.8, "partly_crystallised": false, "density_g_cm3": 2.942, "optical_permittivity_zz": 2.335, "gap_ev": {"r2scan": 5.562, "hse06": 6.714, "dielectric_dependent_pbe0": 9.304, "dielectric_dependent_pbe0_with_vibrations": 8.87}, "cations": {"Hf": {"anions_around": 5.5, "median_bond_angstrom": 2.01}, "Si": {"anions_around": 4.0, "median_bond_angstrom": 1.621}}, "largest_force_left_ev_angstrom": 0.026, "structure_from_learned_potential": {"lattice_angstrom": [[11.729, 0.0, 0.0], [0.0, 11.729, 0.0], [0.0, 0.0, 11.729]], "sites_fractional": [["Si", 0.6572, 0.334, 0.2465], ["Si", 0.6411, 0.8731, 0.1563], ["Si", 0.7995, 0.28, 0.6044], ["Hf", 0.0834, 0.3482, 0.5487], ["Si", 0.7091, 0.9881, 0.8182], ["O", 0.4813, 0.4137, 0.5635], ["O", 0.9856, 0.9332, 0.2436], ["O", 0.4948, 0.0933, 0.6818], ["Si", 0.9424, 0.6367, 0.9132], ["O", 0.1872, 0.9501, 0.9467], ["O", 0.6059, 0.5992, 0.5832], ["O", 0.1818, 0.4948, 0.4858], ["Si", 0.8076, 0.5482, 0.2915], ["O", 0.9571, 0.7516, 0.4208], ["O", 0.5611, 0.8802, 0.2682], ["O", 0.1285, 0.1302, 0.8206], ["O", 0.3837, 0.8295, 0.3887], ["O", 0.4889, 0.1087, 0.9331], ["O", 0.2947, 0.554, 0.8892], ["Hf", 0.1479, 0.7988, 0.702], ["O", 0.2214, 0.6661, 0.3787], ["Si", 0.0379, 0.5356, 0.7065], ["Hf", 0.0403, 0.6076, 0.4289], ["Si", 0.4737, 0.0379, 0.0526], ["O", 0.9518, 0.8718, 0.0348], ["O", 0.0341, 0.616, 0.0138], ["O", 0.6382, 0.7534, 0.0848], ["O", 0.6549, 0.5315, 0.0333], ["O", 0.0007, 0.1966, 0.2396], ["Si", 0.3017, 0.4709, 0.1722], ["O", 0.8637, 0.0594, 0.0941], ["Si", 0.2587, 0.7951, 0.4296], ["Si", 0.5677, 0.3288, 0.4956], ["O", 0.7847, 0.7422, 0.5619], ["O", 0.9443, 0.1007, 0.6644], ["O", 0.7629, 0.4252, 0.2472], ["O", 0.1596, 0.8703, 0.3726], ["Si", 0.6823, 0.6766, 0.4981], ["O", 0.8681, 0.9476, 0.5048], ["Si", 0.2543, 0.8812, 0.0466], ["O", 0.5816, 0.3544, 0.3594], ["Si", 0.9266, 0.8771, 0.899], ["O", 0.7693, 0.1522, 0.5547], ["Si", 0.5991, 0.4078, 0.0068], ["Si", 0.1335, 0.6574, 0.099], ["O", 0.5248, 0.9814, 0.4768], ["O", 0.1406, 0.9985, 0.6374], ["O", 0.3852, 0.9282, 0.0425], ["O", 0.0964, 0.4134, 0.7051], ["Si", 0.1158, 0.1935, 0.3166], ["Si", 0.3017, 0.2028, 0.1245], ["O", 0.308, 0.3415, 0.1249], ["O", 0.6668, 0.3295, 0.9179], ["O", 0.1822, 0.5386, 0.1511], ["O", 0.2399, 0.792, 0.5632], ["O", 0.774, 0.8856, 0.1913], ["Si", 0.9002, 0.8136, 0.5304], ["O", 0.7284, 0.1171, 0.8637], ["O", 0.422, 0.1327, 0.1407], ["O", 0.4789, 0.43, 0.9446], ["O", 0.7958, 0.6322, 0.1833], ["O", 0.6894, 0.3489, 0.5572], ["O", 0.9455, 0.5446, 0.8114], ["O", 0.7264, 0.2163, 0.2297], ["O", 0.3267, 0.4717, 0.3077], ["O", 0.3996, 0.5941, 0.4798], ["O", 0.8042, 0.2875, 0.7442], ["O", 0.1671, 0.2115, 0.5992], ["Si", 0.5164, 0.868, 0.3975], ["Si", 0.3596, 0.6553, 0.8114], ["Si", 0.4641, 0.0854, 0.5463], ["O", 0.0825, 0.7316, 0.2064], ["O", 0.1302, 0.6362, 0.7179], ["O", 0.2944, 0.7729, 0.793], ["O", 0.9932, 0.8103, 0.6293], ["O", 0.7323, 0.5965, 0.3966], ["O", 0.4107, 0.5942, 0.6976], ["Si", 0.7238, 0.6452, 0.0659], ["Si", 0.0525, 0.0558, 0.7335], ["Si", 0.4102, 0.5469, 0.9688], ["Si", 0.4722, 0.0455, 0.8096], ["O", 0.3279, 0.0661, 0.5264], ["O", 0.3936, 0.5501, 0.1058], ["O", 0.8166, 0.6586, 0.9643], ["O", 0.3332, 0.035, 0.8117], ["O", 0.8642, 0.2636, 0.9757], ["O", 0.5751, 0.9499, 0.8212], ["O", 0.2548, 0.1609, 0.9999], ["O", 0.228, 0.744, 0.04], ["O", 0.5105, 0.2039, 0.4968], ["O", 0.1989, 0.9214, 0.1658], ["Si", 0.8341, 0.0412, 0.5996], ["Si", 0.2891, 0.546, 0.416], ["Hf", 0.8687, 0.2139, 0.1398], ["Si", 0.4769, 0.5505, 0.5869], ["O", 0.1276, 0.0925, 0.416], ["O", 0.5938, 0.7702, 0.4515], ["O", 0.0037, 0.9563, 0.816], ["O", 0.2204, 0.1684, 0.2286], ["O", 0.918, 0.3191, 0.5495], ["O", 0.5813, 0.351, 0.132], ["O", 0.4655, 0.6602, 0.9073], ["Si", 0.1931, 0.092, 0.5386], ["Si", 0.1039, 0.8644, 0.2476], ["O", 0.7529, 0.9759, 0.6886], ["O", 0.9768, 0.7571, 0.853], ["Si", 0.2294, 0.0734, 0.8969], ["O", 0.7915, 0.902, 0.8891], ["Si", 0.7708, 0.25, 0.8738], ["Si", 0.8918, 0.936, 0.1429], ["O", 0.9398, 0.529, 0.3257], ["O", 0.9829, 0.5498, 0.5755], ["O", 0.5962, 0.982, 0.0826], ["O", 0.1229, 0.3116, 0.3831]]}, "structure_after_r2scan": {"lattice_angstrom": [[11.546, 0.046, 0.05], [0.046, 12.167, -0.327], [0.05, -0.327, 11.601]], "sites_fractional": [["Si", 0.657, 0.344, 0.2447], ["Si", 0.639, 0.8678, 0.1573], ["Si", 0.802, 0.2692, 0.597], ["Hf", 0.0835, 0.3548, 0.5433], ["Si", 0.7038, 0.988, 0.8035], ["O", 0.4876, 0.421, 0.5635], ["O", 0.9847, 0.9334, 0.2402], ["O", 0.4852, 0.0916, 0.6862], ["Si", 0.943, 0.6418, 0.9146], ["O", 0.1824, 0.9561, 0.9688], ["O", 0.6015, 0.612, 0.5906], ["O", 0.1751, 0.5026, 0.4853], ["Si", 0.8059, 0.5572, 0.3008], ["O", 0.9299, 0.7448, 0.3968], ["O", 0.5619, 0.8753, 0.2738], ["O", 0.1221, 0.1126, 0.8298], ["O", 0.3759, 0.8341, 0.3939], ["O", 0.4907, 0.0987, 0.9341], ["O", 0.296, 0.554, 0.8962], ["Hf", 0.1424, 0.7821, 0.7145], ["O", 0.2138, 0.6731, 0.3946], ["Si", 0.039, 0.5263, 0.7142], ["Hf", 0.0303, 0.6193, 0.4559], ["Si", 0.4794, 0.0394, 0.0568], ["O", 0.9544, 0.8776, 0.0196], ["O", 0.0439, 0.636, 0.0073], ["O", 0.6324, 0.7459, 0.0905], ["O", 0.6667, 0.5297, 0.0293], ["O", 0.0096, 0.1949, 0.2233], ["Si", 0.3038, 0.4764, 0.1659], ["O", 0.855, 0.0518, 0.0972], ["Si", 0.252, 0.8007, 0.4442], ["Si", 0.565, 0.3257, 0.4951], ["O", 0.7801, 0.7546, 0.5705], ["O", 0.9288, 0.0859, 0.6946], ["O", 0.7535, 0.4386, 0.261], ["O", 0.1465, 0.8698, 0.3915], ["Si", 0.6735, 0.6899, 0.5071], ["O", 0.8913, 0.94, 0.5171], ["Si", 0.2567, 0.8883, 0.0615], ["O", 0.574, 0.3431, 0.3575], ["Si", 0.932, 0.873, 0.8827], ["O", 0.7866, 0.1432, 0.5399], ["Si", 0.6061, 0.4107, 0.0058], ["Si", 0.1441, 0.6683, 0.098], ["O", 0.5222, 0.9893, 0.475], ["O", 0.1306, 0.0128, 0.6152], ["O", 0.3863, 0.9374, 0.052], ["O", 0.1039, 0.4113, 0.7081], ["Si", 0.1206, 0.1976, 0.3078], ["Si", 0.3126, 0.2127, 0.1216], ["O", 0.3105, 0.3474, 0.1196], ["O", 0.6772, 0.3225, 0.9258], ["O", 0.1891, 0.5496, 0.1386], ["O", 0.2456, 0.802, 0.581], ["O", 0.7764, 0.8773, 0.1822], ["Si", 0.8986, 0.8069, 0.5181], ["O", 0.7193, 0.1126, 0.8568], ["O", 0.435, 0.1449, 0.1395], ["O", 0.4899, 0.4341, 0.9343], ["O", 0.799, 0.6299, 0.1881], ["O", 0.6918, 0.3353, 0.5511], ["O", 0.9462, 0.5397, 0.8215], ["O", 0.7327, 0.234, 0.2149], ["O", 0.3187, 0.4829, 0.3035], ["O", 0.3989, 0.5931, 0.4808], ["O", 0.7986, 0.2742, 0.7379], ["O", 0.1625, 0.2207, 0.5917], ["Si", 0.5106, 0.8717, 0.4033], ["Si", 0.3566, 0.6515, 0.8196], ["Si", 0.4591, 0.0912, 0.5478], ["O", 0.0887, 0.7391, 0.2082], ["O", 0.1315, 0.6257, 0.7211], ["O", 0.2864, 0.7639, 0.8074], ["O", 0.0098, 0.7618, 0.5902], ["O", 0.7214, 0.6121, 0.4002], ["O", 0.4026, 0.5915, 0.7], ["Si", 0.7255, 0.6442, 0.072], ["Si", 0.0544, 0.0448, 0.7294], ["Si", 0.4183, 0.5462, 0.9675], ["Si", 0.4673, 0.0365, 0.8086], ["O", 0.3233, 0.0749, 0.5199], ["O", 0.4049, 0.547, 0.1066], ["O", 0.8185, 0.6695, 0.9712], ["O", 0.3279, 0.017, 0.8168], ["O", 0.8764, 0.2411, 0.9605], ["O", 0.5713, 0.943, 0.8127], ["O", 0.2616, 0.1632, 0.9982], ["O", 0.2391, 0.7543, 0.0456], ["O", 0.5051, 0.2078, 0.5084], ["O", 0.2062, 0.9223, 0.1883], ["Si", 0.8342, 0.037, 0.5994], ["Si", 0.2824, 0.5546, 0.4178], ["Hf", 0.8748, 0.2043, 0.1261], ["Si", 0.4763, 0.5533, 0.5877], ["O", 0.1262, 0.0996, 0.4011], ["O", 0.5832, 0.7812, 0.4672], ["O", 0.0288, 0.9251, 0.7905], ["O", 0.2339, 0.1776, 0.2264], ["O", 0.9213, 0.3117, 0.548], ["O", 0.5787, 0.3655, 0.1322], ["O", 0.4688, 0.6568, 0.9099], ["Si", 0.1866, 0.1033, 0.5278], ["Si", 0.1029, 0.8662, 0.2593], ["O", 0.7302, 0.9821, 0.6672], ["O", 0.9703, 0.7494, 0.8378], ["Si", 0.227, 0.0654, 0.9064], ["O", 0.8015, 0.91, 0.8601], ["Si", 0.772, 0.2377, 0.8675], ["Si", 0.8921, 0.9337, 0.1373], ["O", 0.9371, 0.5348, 0.3435], ["O", 0.9754, 0.5341, 0.5872], ["O", 0.5981, 0.9751, 0.0879], ["O", 0.1235, 0.3136, 0.3774]]}, "run_times": ["r²SCAN and HSE06 on the channel's crystal in our DFT code (8 atoms): 40 s on 16 vCPUs (AMD EPYC).", "melt, quench and vibrations of the glass with PET-MAD, 6 runs (114 atoms): 2,569 to 2,647 s each on 4 vCPUs (AMD EPYC).", "r²SCAN relaxation of the glass in our DFT code, 6 runs (114 atoms): 123 to 323 s each on 16 vCPUs (AMD EPYC, Intel Xeon).", "levels of the glass in our DFT code, once with HSE06 and twice with dielectric-dependent PBE0, 6 runs (114 atoms): 223 to 369 s each on 16 vCPUs (AMD EPYC, Intel Xeon).", "melt and quench of the insulator on the channel with PET-MAD, 10 runs (236 atoms): 541 to 1,343 s each on 16 vCPUs (AMD EPYC, Intel Xeon).", "r²SCAN relaxation of the stack in our DFT code, 10 runs (236 atoms): 123 to 351 s each on 16 vCPUs (AMD EPYC, Intel Xeon)."]}